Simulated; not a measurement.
{"film": "amorphous Ga–Zn oxide (Ga:Zn = 2:1)", "defect": "one H in an oxygen vacancy", "method": "Plane-wave PAW DFT in VASP 6.6.1, with the potentials In_d, Ga_d_GW, Zn, O and H, at 450 eV, in a periodic amorphous cell of about 72 metal atoms, made self-consistent at the one k-point (¼, ¼, ¼). Each run begins with a rough one in PBEsol, which in a charged cell gives a BRMIX warning, as it starts from neutral atoms. Every run is a single point at a structure that r²SCAN relaxed in our DFT code, in a cell that a learned potential had quenched. A defect's structure is a minimum from a search about one site. It needn't be the lowest there, nor its charge the stable one. The cell has one defect for about 100 O, and a uniform background cancels any charge. Its O are matched to the perfect film's by the least movement, which also names any vacant site, and a distance from the defect is from the nearest of that site and its H. r²SCAN and LAK are meta-GGAs, and HSE06 is a screened hybrid. A quadrupole coupling, as NMR sees it, is C_Q = eQV_zz/h, where V_zz is the largest principal value in size of the electric field gradient at the nucleus, with the atoms at rest and no spin. η is that tensor's asymmetry, from 0 to 1, and near 1 the sign of C_Q means little. Q is 2.85783 for ²H, −25.58 for ¹⁷O, 772 for ¹¹⁵In, 107 for ⁷¹Ga and 122 for ⁶⁷Zn, in mb (Pyykkö, Mol. Phys. 116, 1328, 2018), the last good to 8%. The cores are frozen, so their polarisation is left out. The atoms described are any H, any hydroxyl's O, the nearest metal to any H on metal and, where electrons are trapped, the nearby metal or pair of metals whose spheres gain most s electrons in r²SCAN. Beside an H, those must also match the metals that hold the electrons in our DFT code. If that leaves no O or no metal, the most changed one is added, which is that within 4 Å whose 1s level the defect moves most, up or down. In, Ga and Zn count as bonded to O within 2.65, 2.35 and 2.5 Å, and to H within 2.45, 2.2 and 2.25, and H to O within 1.3.", "film's_making": "The film is modelled by 8 cubic, periodic and stoichiometric cells of 168 atoms, with no surface and no hydrogen of their own. A learned potential cooled each from a melt, at 10 K/ps from 1,900 to 700 K, at no pressure. r²SCAN relaxed the cells to zero pressure, though a cube keeps a shear stress of about 1 GPa, and aged them: it put a vacancy (neutral, and +2) or a proton at each O, or a hydride beside each metal atom, relaxed, undid that and relaxed again, and kept any form that was over 0.04 eV lower with no O–O or metal–metal bond. A wider search can still find lower ones. A sputtered or ALD film isn't made so, and its structure may differ.", "known_errors": "Against PySCF's r²SCAN with all electrons in 11 small molecules, the gradients at In, Ga and Zn were on average 10 to 12% too small with the usual potentials, and 2 to 4% with semicore ones, which free the next s and p shells. With either they were about 4% too small at O, and 3% too large at H. In four cells of amorphous InGaZnO₄, semicore potentials raised In's by 10%, Ga's by 9% and Zn's by 4%. No value here is corrected for that. In five defects' cells with the usual potentials, a cutoff of 600 eV or four k-points moved an element's in r²SCAN by under 1% on average. No larger cell was tried, and no second code has repeated a film.", "lab_check": "Against seven measured couplings of Zn, Ga and O in crystalline oxides and hydroxides, r²SCAN's median miss was 20%, which misses our bar of 15%, LAK's 20% and HSE06's 18%. r²SCAN's were 20 to 26% too small at three Ga, 43% at the one Zn, and up to 17% too large at three O. With semicore potentials, which we tried afterwards, its median miss was 18%. We found none at In or H, or in a film.", "series": "Quadrupole couplings: single H atoms in oxygen vacancies in amorphous Ga–Zn oxide (Ga:Zn = 2:1)", "cell": {"name": "cell 8, site 148", "atoms_with_no_defect": "Ga48 Zn24 O96", "side_Å": 12.94, "film's_density_g/cm³": 5.08}, "charge": "+1", "hydrogen_is": "H on metal", "metals_about_the_vacant_site_in_the_perfect_film": "Ga2Zn", "atoms_within_4_Å_of_the_defect_or_described_below,_by_their_numbers_in_this_cell,_xyz_in_Å": "the vacant site: -0.41 -0.29 -0.29; H 167: 0.00 0.00 0.00; Ga 32: -0.42 0.26 1.51; Zn 49: 1.29 -1.33 -0.50; O 78: 0.41 -1.05 -2.19; Ga 31: -1.14 -0.15 -2.67; Ga 40: -2.79 -1.09 -0.10; O 163: -2.10 -0.60 1.57; O 94: -2.63 0.08 -1.51; O 140: 0.96 -0.19 2.61; O 115: -0.51 2.11 1.78; O 81: 0.65 -2.81 0.46; Zn 62: 2.52 0.53 1.60; O 112: 2.96 -0.73 0.16; O 166: 2.20 2.10 0.50; O 158: -0.50 2.91 -0.89; O 124: -2.36 -2.76 -0.80; Ga 28: 0.64 3.06 0.62; Zn 57: -0.81 -3.73 -0.43; O 141: -1.03 1.48 -3.42; Zn 69: 2.95 1.94 -1.29; Ga 16: 0.06 -2.48 -3.37; O 100: 1.67 2.31 -2.67; Ga 15: -0.08 2.86 -2.66; O 130: -1.44 -1.51 -3.93; Zn 54: -2.24 3.28 -0.32", "about_this_form": ["The film doesn't go back once this defect is undone, so its changes include a lasting rearrangement."], "nuclei": [{"nucleus": "²H of atom 167", "is": "an H on metal", "neighbours_(and_how_many_O_each_metal_has)": "Ga at 1.59 Å (3 O), Zn at 1.92 Å (3 O); nearest O at 2.46 and 2.69 Å", "C_Q_MHz": {"r²SCAN": 0.071, "LAK": 0.074, "HSE06": 0.072}, "η": {"r²SCAN": 0.22, "LAK": 0.21, "HSE06": 0.24}}, {"nucleus": "¹⁷O of atom 94", "is": "the most changed O within 4 Å", "neighbours_(and_how_many_O_each_metal_has)": "Ga at 1.84 Å (4 O), Ga at 1.90 Å (4 O), Ga at 1.93 Å (4 O)", "from_the_defect_Å": 2.56, "in_the_perfect_film": "Ga at 1.84 Å (4 O), Ga at 1.85 Å (4 O), Ga at 2.00 Å (5 O)", "moved_from_there_Å": 0.14, "in_the_perfect_film_in_r²SCAN": {"C_Q_MHz": 4.37, "η": 0.5}, "C_Q_MHz": {"r²SCAN": 5.58, "LAK": 5.22, "HSE06": 5.76}, "η": {"r²SCAN": 0.03, "LAK": 0.02, "HSE06": 0.03}}, {"nucleus": "⁷¹Ga of atom 32", "is": "the nearest metal to an H on metal", "neighbours": "O at 1.82, 1.87 and 1.89 Å; H at 1.59 Å; nearest metal Zn at 2.95 Å", "from_the_defect_Å": 1.59, "in_the_perfect_film": "O at 1.82, 1.83, 1.86 and 1.87 Å; nearest metal Ga at 2.92 Å", "moved_from_there_Å": 0.1, "in_the_perfect_film_in_r²SCAN": {"C_Q_MHz": -14.5, "η": 0.66}, "C_Q_MHz": {"r²SCAN": -12.9, "LAK": -12.8, "HSE06": -13.1}, "η": {"r²SCAN": 0.67, "LAK": 0.67, "HSE06": 0.7}}], "other_atoms_within_4_Å": {"columns": "the atom (and its neighbours), its distance from the defect in Å, C_Q in MHz in the perfect film in r²SCAN, the same here in r²SCAN, LAK and HSE06, and η here in r²SCAN", "rows": ["Zn 49 (3 O and 1 H, was 4 O) 1.92 31.6 41.9 42.2 42.1 0.17", "O 78 (Ga2Zn) 2.20 2.57 4.78 4.44 4.98 0.45", "Ga 31 (4 O, was 5 O) 2.49 14.9 -19.5 -19.5 -20.3 0.62", "Ga 40 (4 O) 2.52 13.7 13.3 13.3 13.5 0.26", "O 163 (Ga3) 2.54 5.25 5.68 5.27 5.88 0.09", "O 140 (Ga2Zn) 2.79 5.99 6.01 5.65 6.19 0.56", "O 115 (Ga2Zn) 2.81 4.47 5.04 4.70 5.25 0.71", "O 81 (GaZn2) 2.84 -3.84 -3.96 -3.66 -4.15 0.86", "Zn 62 (4 O) 3.03 10.9 9.9 10.0 10.0 0.44", "O 112 (GaZn2) 3.06 4.93 5.10 4.83 5.23 0.31", "O 166 (GaZn2) 3.08 4.06 4.01 3.79 4.11 0.58", "O 158 (Ga2Zn) 3.08 5.71 5.59 5.24 5.75 0.24", "O 124 (Ga2Zn) 3.19 4.55 4.27 3.95 4.41 0.43", "Ga 28 (4 O) 3.19 19.1 18.4 18.3 19.1 0.29", "Zn 57 (4 O) 3.47 -26.7 -22.6 -22.7 -23.2 0.37", "O 141 (Ga2Zn) 3.65 5.58 5.39 4.99 5.57 0.45", "Zn 69 (4 O) 3.76 24.1 22.7 23.2 23.2 0.27", "Ga 16 (4 O) 3.80 12.5 19.5 19.5 20.1 0.60", "O 100 (Ga2Zn) 3.90 5.33 5.31 4.77 5.52 0.19", "Ga 15 (4 O) 3.91 -7.6 -9.5 -9.5 -10.0 0.44", "O 130 (Ga3) 3.97 6.07 6.00 5.55 6.21 0.20", "Zn 54 (3 O) 3.98 49.8 52.8 53.2 53.6 0.41"]}, "run_times": ["r²SCAN ground state, with core levels and field gradients, in VASP, 2 runs (168 atoms): 654 to 736 s each on 16 vCPUs (AMD EPYC).", "LAK ground state, with core levels and field gradients, in VASP (168 atoms): 797 s on 16 vCPUs (AMD EPYC).", "HSE06 ground state, with core levels and field gradients, in VASP (168 atoms): 4,081 s on 16 vCPUs (AMD EPYC)."]}